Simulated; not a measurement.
{"material": "amorphous Y₂O₃", "defect": "Cu in place of Y", "method": "These results are calculated by density functional theory, in the hybrid HSE06 unless a key names another functional. The film is modelled by 6 periodic cells, with no surface, which were chosen from 12 for a low energy and a wide gap. First the learned potential PET-MAD-S 1.6 quenched them from the melt at about 600 K/ps, with springs to keep hot anions from pairing. r²SCAN then aged each by keeping whichever of over 100 local disturbances lowered it, and r²SCAN+rVV10 relaxed it to zero stress. Plain r²SCAN then relaxed its atoms once more. Each site is a random Y atom of a cell. The film only relaxes about the defect, and isn't melted or annealed with it, so an impurity that was there during growth may be bonded otherwise. Our plane-wave PAW DFT code relaxed each charge at fixed volume and spin, first in r²SCAN (500 eV) from distorted starts and from the neighbouring charges' structures, and then in HSE06 (450 eV) from the best of those, and at some sites also from the bond that two holes make in the cell with nothing added, at the k-point (¼, ¼, ¼), with Γ too for the band edges. Spin–orbit coupling and zero-point motion are left out. Charged cells have Kumagai and Oba's correction, and vertical levels that of Gake et al., both in our own code, with the film's dielectric constants from perturbation theory in r²SCAN, at Γ in one to three of its cells. A carrier that is trapped away from the defect gets a point charge of its own, even in a neutral cell. Where such a neutral has one pair and no spin, the defect's point charge is shifted by the dipole of the ions' moves. With a distant carrier the correction is rough, and can be off by more than the error stated below.", "known_error": "In our tests, mostly on vacancies, H and main-group guests in oxides and nitrides, a site's thermodynamic level in HSE06 moved by 0.05 eV in VASP at the same structures (root mean square), by 0.2 in a cell four times as large, and by 0.2 with 60% more starts, which moved a mean of six sites by 0.1. Most hardly moved, and a few by 1 eV or more. Those starts moved HSE06's vertical levels by 0.4 eV, and formation energies in both HSE06 and r²SCAN by 0.2, apart from two sites in Si₃N₄. Where we compared them, HSE06's gaps of such cells lay from about 1.5 eV under measured ones (SiO₂ and AlN) to about 1 over (Nb₂O₅), so whether a level near an edge is in a real film's gap isn't settled.", "check_against_measurements": "In HSE06, eleven vertical levels in amorphous oxides were 0.9 eV from measured absorption, photoemission and detrapping energies (root mean square), which misses our bar of 0.6, though an absorption also has the attraction that these leave out. The error in a change was 1.2 eV, against 2.1 for predicting none. HSE06's thermodynamic levels in two silicate glasses failed against redox potentials in melts: under 80% of pairs were in order, and changes were worse than predicting none. A melt compensates each charge and these cells don't, and the errors follow the defect's charge, by about 1 eV for each unit.", "definitions": "A level is the Fermi level at which two relaxed charges are equal in energy, whatever barrier lies between them. A vertical level keeps the atoms of its first charge, and has no attraction between electron and hole. Each method's edges are its own highest filled and lowest empty levels of the same cell with nothing added. They can be tail states, and they and the film's own traps can lie on the miscoordinated atoms that a fast quench leaves. U is the level at which a charge gains an electron less that at which it loses one. It is given only at sites where every carrier is on or beside the defect, and the spin on the Cu changes in both steps with no bond between anions made or broken, so its mean needn't be the difference of the mean levels. A carrier counts as spread if under about half of it lies in a sphere of 15 atoms' volume. So small a cell can't hold a shallow, hydrogen-like state. A state with no unpaired electron is spin-restricted. Some vertical levels' final states were also tried with two unpaired electrons, of parallel or opposed spins, and the lowest that is on or beside the defect counts. Each method has its own state of each charge, which is the lowest that it found before any correction, except that one with a spread carrier has to be 0.7 eV lower to count, and one with a carrier trapped elsewhere 0.5 eV. Charges that weren't tried can be lower, as the film itself can trap further carriers. A bond is any contact within 0.45 Å of the covalent radii's sum that no third atom bridges at over 80°. But two cations, or two anions, that have two N or O neighbours in common count as bonded only if they share a filled orbital near the gap. Formation energies have the Fermi level at the method's own valence edge, and exchange atoms with fcc Cu and hcp Y. They leave out what the glass itself gained, where undoing the defect shows a gain. If the Cu held all the change, its formal valence would be the charge plus 3. An atom's spin or share is that in its Voronoi cell. Where a state lists contacts between the film's cations, two that have an N or O neighbour in common appear only if they share a filled orbital near the gap. A real bond can be missing from that list.", "charges_tried": ["+1", "0", "−1", "−2"], "site": "1 of 6", "place_angstrom": [2.21, 6.3, 8.28], "bonds_of_the_Y_that_was_there_in_r2scan": "O at 2.10, O at 2.21, O at 2.22, O at 2.27, O at 2.30 Å", "the_host_cells_atoms_by_number_of_bonds_in_r2scan": {"O": {"3": 5, "4": 50, "5": 8}, "Y": {"5": 7, "6": 25, "7": 10}}, "structure_before_relaxing_made_from_the_r2scan_host": {"lattice_angstrom": [[11.447, -0.63, -0.244], [-0.638, 11.466, -0.022], [-0.244, -0.023, 11.673]], "positions_angstrom": {"O1": [-1.3, 8.05, 9.41], "O2": [4.0, 6.81, 1.07], "O3": [8.8, 2.86, 5.85], "O4": [5.78, 7.63, 10.73], "O5": [1.81, 8.59, 10.9], "O6": [0.43, 0.44, 5.36], "O7": [6.65, 5.48, 5.06], "O8": [5.07, 10.52, 9.45], "O9": [8.83, 3.55, 8.6], "O10": [-0.7, 9.16, 1.56], "O11": [3.19, 5.46, 10.07], "O12": [2.24, 10.98, 5.9], "O13": [8.28, -0.29, 6.14], "O14": [6.26, 0.09, 3.66], "O15": [3.52, 0.38, 0.17], "O16": [0.03, 3.44, 5.48], "O17": [-0.06, -0.43, 8.0], "O18": [3.64, 8.21, 5.31], "O19": [1.57, 3.21, 3.0], "O20": [1.84, 8.87, 2.62], "O21": [0.8, 0.23, 2.47], "O22": [4.72, 2.77, 2.0], "O23": [3.01, 5.08, 6.77], "O24": [7.94, 8.95, 0.89], "O25": [8.37, 0.71, 9.54], "O26": [5.53, 4.9, 7.53], "O27": [2.99, 2.26, 8.83], "O28": [9.39, 0.52, 3.33], "O29": [6.64, 1.1, 11.92], "O30": [5.51, 8.12, 3.34], "O31": [0.7, 2.22, -0.08], "O32": [1.08, 6.11, 1.84], "O33": [-0.35, 8.97, 4.67], "O34": [5.81, 2.56, 5.43], "O35": [0.27, 5.18, 10.81], "O36": [4.89, 10.85, 6.35], "O37": [9.27, 5.97, 3.02], "O38": [9.59, -0.06, 0.45], "O39": [6.35, 5.49, 1.85], "O40": [11.61, 1.63, 8.48], "O41": [9.11, 3.28, -0.02], "O42": [0.09, 5.55, 8.01], "O43": [2.23, 10.83, 8.69], "O44": [5.15, 9.82, 0.6], "O45": [5.81, 1.82, 8.56], "O46": [5.98, 4.23, 10.79], "O47": [6.59, 8.0, 6.32], "O48": [10.36, 3.0, 2.43], "O49": [-0.21, 10.53, -0.76], "O50": [1.36, 8.22, 7.58], "O51": [3.91, 5.42, 4.12], "O52": [2.92, 2.34, 5.83], "O53": [8.22, 9.22, 4.02], "O54": [7.69, 6.01, 8.68], "O55": [8.14, 9.51, 9.65], "O56": [3.49, 0.3, 3.05], "O57": [7.76, 3.11, 3.06], "O58": [9.33, 6.18, -0.13], "O59": [0.42, 6.11, 4.71], "O60": [4.09, 7.62, 8.34], "O61": [9.28, 5.51, 5.91], "O62": [2.62, 3.92, 0.46], "O63": [9.37, 8.07, 6.42], "Y64": [1.16, 10.48, 4.11], "Y65": [1.22, 10.2, 0.86], "Y66": [7.77, 1.39, 4.68], "Y67": [0.34, 4.14, 1.16], "Y68": [1.62, 0.89, 7.28], "Y69": [4.86, 6.48, 6.02], "Y70": [3.28, 9.46, 7.07], "Y71": [6.36, 11.52, 7.91], "Y72": [11.13, 6.74, 6.16], "Y73": [5.57, 5.92, 9.46], "Y74": [9.8, 5.29, 9.64], "Y75": [4.41, 0.82, 4.96], "Y76": [7.59, 4.46, 6.9], "Y77": [2.62, 1.95, 1.62], "Y78": [8.35, 4.93, 1.28], "Y79": [1.99, 4.41, 4.89], "Y80": [5.32, 0.27, 1.66], "Y81": [4.69, 4.58, 0.61], "Y82": [-2.12, 10.66, 2.46], "Y83": [8.75, 1.7, 1.48], "Y84": [0.02, 1.93, 3.84], "Y85": [0.39, 9.52, 9.13], "Y86": [10.55, 3.02, 7.24], "Y87": [8.13, 7.09, 4.72], "Y88": [9.85, 4.14, 4.25], "Y89": [2.1, 6.53, 0.02], "Y90": [10.53, 0.22, 10.05], "Y91": [3.43, 7.42, 3.22], "Y92": [7.4, 2.61, 10.11], "Y93": [9.57, 10.1, 5.76], "Y94": [6.12, 7.79, 1.3], "Y95": [7.08, 10.56, -0.57], "Y96": [4.32, 3.16, 7.29], "Y97": [4.16, 0.7, 9.82], "Y98": [1.54, 3.42, 10.1], "Y99": [4.05, 8.82, 10.4], "Y100": [8.08, 8.0, 8.1], "Y101": [6.09, 9.63, 4.83], "Y102": [5.78, 4.07, 3.63], "Y103": [9.33, 8.27, 11.15], "Y104": [-0.12, 7.55, 2.96], "Cu105": [2.21, 6.3, 8.28]}}, "gap_in_hse06_ev": 5.4, "gap_in_r2scan_ev": 4.39, "levels": [{"charges": "+1/0", "above_valence_edge_in_hse06_ev": 1.25, "below_conduction_edge_in_hse06_ev": 4.16, "above_valence_edge_in_r2scan_ev": 0.4, "notes_on_hse06": ["Here a carrier lies mainly on the film's atoms beyond the defect's first neighbours at charge +1, in a trap that the film has anyway or that the defect made."]}, {"charges": "0/−1", "above_valence_edge_in_hse06_ev": 1.24, "below_conduction_edge_in_hse06_ev": 4.17, "above_valence_edge_in_r2scan_ev": 0.96}, {"charges": "−1/−2", "above_valence_edge_in_hse06_ev": 3.14, "below_conduction_edge_in_hse06_ev": 2.27, "above_valence_edge_in_r2scan_ev": 2.32}, {"charges": "+1/−1", "above_valence_edge_in_hse06_ev": 1.24, "below_conduction_edge_in_hse06_ev": 4.16, "above_valence_edge_in_r2scan_ev": 0.68, "notes_on_hse06": ["Here a carrier lies mainly on the film's atoms beyond the defect's first neighbours at charge +1, in a trap that the film has anyway or that the defect made."]}], "vertical_levels": [{"from_charge": "0", "to_charge": "−1", "above_valence_edge_in_hse06_ev": 2.33, "below_conduction_edge_in_hse06_ev": 3.08}, {"from_charge": "−1", "to_charge": "0", "above_valence_edge_in_hse06_ev": 0.24, "below_conduction_edge_in_hse06_ev": 5.16}, {"from_charge": "−1", "to_charge": "−2", "above_valence_edge_in_hse06_ev": 4.34, "below_conduction_edge_in_hse06_ev": 1.06}, {"from_charge": "−2", "to_charge": "−1", "above_valence_edge_in_hse06_ev": 1.9, "below_conduction_edge_in_hse06_ev": 3.51}], "u_by_charge_in_hse06_ev": {"−1": 1.9}, "states_in_hse06": [{"charge": "+1", "unpaired_electrons": 1, "carriers": "some trapped elsewhere in the film", "lowest_of_the_charges_tried_at_fermi_levels": "below 1.24 eV", "formation_energy_in_r2scan_ev": 7.57, "correction_included_in_hse06_ev": 0.13, "bonds_of_the_added_Cu": "O at 1.92, O at 1.95, O at 1.96, O at 2.10 Å", "new_bonds_between_anions": ["O17–O40 at 1.47 Å"], "atoms_with_most_spin": [{"atom": "Cu105", "spin": 0.73}, {"atom": "O60", "spin": 0.12, "from_the_added_atom_angstrom": 2.0, "bonds": "Cu at 1.96, Y at 2.37, Y at 2.39, Y at 2.47, Y at 2.68 Å"}], "trapped_pairs": [{"what": "two holes, in a new bond", "mainly_on": [{"atom": "O17", "from_the_added_atom_angstrom": 6.2, "bonds": "O at 1.47, Y at 2.41, Y at 2.60, Y at 2.60 Å"}, {"atom": "O40", "from_the_added_atom_angstrom": 5.7, "bonds": "O at 1.47, Y at 2.23, Y at 2.35, Y at 2.39 Å"}]}], "other_minima": [{"uncorrected_energy_over_this_in_hse06_ev": 0.53, "unpaired_electrons": 1}, {"uncorrected_energy_over_this_in_hse06_ev": 0.54, "unpaired_electrons": 1, "carriers": "on or beside the defect"}, {"uncorrected_energy_over_this_in_hse06_ev": 0.55, "unpaired_electrons": 3, "carriers": "on or beside the defect"}, {"uncorrected_energy_over_this_in_hse06_ev": 0.64, "unpaired_electrons": 1, "carriers": "on or beside the defect"}, {"uncorrected_energy_over_this_in_hse06_ev": 0.66, "unpaired_electrons": 1, "carriers": "on or beside the defect"}, {"uncorrected_energy_over_this_in_hse06_ev": 0.76, "unpaired_electrons": 3, "carriers": "on or beside the defect"}, {"uncorrected_energy_over_this_in_hse06_ev": 0.91, "unpaired_electrons": 3, "carriers": "on or beside the defect"}], "unpaired_electrons_tried_in_either_method": [1, 3], "starts": {"HSE06": 8, "r²SCAN": 27}, "largest_force_ev_per_angstrom": 0.027, "relaxed_positions_of_atoms_that_moved_over_0.15_angstrom": {"O1": [-1.15, 7.78, 9.46], "O3": [8.77, 3.08, 5.71], "O5": [1.83, 8.75, 10.92], "O9": [8.61, 3.36, 8.54], "O10": [-0.62, 9.1, 1.42], "O11": [3.08, 5.61, 10.02], "O13": [8.38, -0.09, 6.2], "O17": [-0.25, 0.1, 8.1], "O18": [3.83, 8.29, 5.3], "O21": [0.88, 0.39, 2.34], "O27": [2.79, 2.32, 8.8], "O30": [5.67, 7.93, 3.41], "O31": [0.45, 2.53, -0.45], "O32": [1.14, 6.24, 1.93], "O33": [-0.69, 9.52, 4.17], "O35": [0.2, 5.36, 10.99], "O40": [11.34, 0.91, 8.12], "O41": [8.97, 3.28, -0.1], "O42": [-0.2, 4.99, 8.22], "O43": [2.09, 10.86, 8.55], "O45": [5.64, 1.74, 8.58], "O46": [5.79, 4.18, 10.65], "O47": [6.88, 8.02, 6.29], "O48": [10.32, 3.15, 2.42], "O50": [1.55, 8.0, 7.74], "O55": [8.11, 9.3, 9.6], "O56": [3.56, 0.44, 3.08], "O57": [7.66, 3.03, 2.94], "O58": [9.11, 6.1, -0.15], "O59": [0.39, 6.23, 4.93], "O60": [4.27, 7.69, 8.35], "O61": [9.18, 5.91, 5.96], "O63": [10.29, 8.5, 6.92], "Y64": [1.18, 10.66, 3.98], "Y67": [0.45, 4.25, 1.22], "Y68": [1.77, 0.93, 7.1], "Y72": [11.24, 6.3, 6.73], "Y73": [5.7, 5.99, 9.43], "Y74": [9.67, 5.02, 9.77], "Y79": [1.99, 4.46, 5.03], "Y85": [0.31, 9.47, 9.02], "Y86": [10.25, 2.62, 7.21], "Y87": [7.9, 7.06, 4.46], "Y88": [9.97, 4.31, 4.31], "Y89": [2.03, 6.71, -0.01], "Y90": [10.45, 0.22, 10.23], "Y92": [7.22, 2.52, 10.13], "Y93": [9.59, 10.1, 5.58], "Y97": [3.98, 0.69, 9.78], "Y98": [1.48, 3.82, 9.96], "Y100": [8.4, 7.92, 7.96], "Y103": [9.31, 8.13, 11.12], "Y104": [-0.08, 7.69, 3.04], "Cu105": [2.68, 6.56, 8.4]}}, {"charge": "0", "unpaired_electrons": 2, "carriers": "on or beside the defect", "formation_energy_in_r2scan_ev": 7.97, "bonds_of_the_added_Cu": "O at 1.86, O at 1.87, O at 1.93, O at 1.93 Å", "atoms_with_most_spin": [{"atom": "Cu105", "spin": 0.96}, {"atom": "O60", "spin": 0.36, "from_the_added_atom_angstrom": 1.9, "bonds": "Cu at 1.93, Y at 2.44, Y at 2.47, Y at 2.55, Y at 2.64 Å"}, {"atom": "O23", "spin": 0.28, "from_the_added_atom_angstrom": 1.9, "bonds": "Cu at 1.87, Y at 2.27, Y at 2.49, Y at 2.50 Å"}, {"atom": "O11", "spin": 0.23, "from_the_added_atom_angstrom": 1.9, "bonds": "Cu at 1.86, Y at 2.36, Y at 2.49, Y at 2.72 Å"}], "other_minima": [{"uncorrected_energy_over_this_in_hse06_ev": 0.12, "unpaired_electrons": 2}, {"uncorrected_energy_over_this_in_hse06_ev": 0.2, "unpaired_electrons": 2, "carriers": "some trapped elsewhere in the film"}, {"uncorrected_energy_over_this_in_hse06_ev": 0.24, "unpaired_electrons": 0}, {"uncorrected_energy_over_this_in_hse06_ev": 1.18, "unpaired_electrons": 0, "carriers": "some trapped elsewhere in the film"}], "unpaired_electrons_tried_in_either_method": [0, 2], "starts": {"HSE06": 5, "r²SCAN": 16}, "largest_force_ev_per_angstrom": 0.036, "relaxed_positions_of_atoms_that_moved_over_0.15_angstrom": {"O4": [5.65, 7.55, 10.79], "O6": [0.44, 0.61, 5.38], "O9": [8.68, 3.45, 8.6], "O11": [2.97, 5.59, 9.81], "O17": [0.04, -0.61, 7.82], "O20": [1.83, 9.0, 2.72], "O21": [0.88, 0.37, 2.37], "O23": [2.91, 5.24, 6.93], "O31": [0.67, 2.4, -0.06], "O32": [1.18, 6.29, 1.92], "O33": [-0.69, 9.55, 4.17], "O35": [0.13, 5.28, 11.0], "O41": [8.94, 3.3, -0.04], "O42": [-0.1, 5.23, 8.24], "O46": [5.76, 4.16, 10.61], "O50": [1.49, 8.03, 7.72], "O53": [8.06, 9.17, 4.0], "O55": [8.01, 9.37, 9.6], "O56": [3.52, 0.49, 3.11], "O58": [9.13, 6.19, -0.19], "O59": [0.43, 6.26, 4.87], "O62": [2.63, 4.06, 0.35], "O63": [9.58, 7.97, 6.3], "Y64": [1.18, 10.69, 4.04], "Y67": [0.47, 4.27, 1.27], "Y72": [11.15, 6.33, 6.6], "Y74": [9.69, 5.16, 9.69], "Y86": [10.39, 2.82, 7.26], "Y90": [10.55, 0.35, 10.25], "Y96": [4.25, 3.2, 7.45], "Y98": [1.39, 3.66, 9.96], "Y100": [8.22, 7.96, 7.99], "Y104": [-0.09, 7.68, 3.06], "Cu105": [2.56, 6.52, 8.25]}}, {"charge": "−1", "unpaired_electrons": 1, "carriers": "on or beside the defect", "lowest_of_the_charges_tried_at_fermi_levels": "above 1.24 eV and below 3.14 eV", "formation_energy_in_r2scan_ev": 8.93, "correction_included_in_hse06_ev": 0.17, "bonds_of_the_added_Cu": "O at 1.91, O at 1.97, O at 1.98, O at 2.07 Å", "atoms_with_most_spin": [{"atom": "Cu105", "spin": 0.73}, {"atom": "O60", "spin": 0.11, "from_the_added_atom_angstrom": 2.0, "bonds": "Cu at 1.98, Y at 2.33, Y at 2.36, Y at 2.45, Y at 2.80 Å"}], "other_minima": [{"uncorrected_energy_over_this_in_hse06_ev": 0.28, "unpaired_electrons": 1}], "unpaired_electrons_tried_in_either_method": [1], "starts": {"HSE06": 2, "r²SCAN": 17}, "largest_force_ev_per_angstrom": 0.012, "relaxed_positions_of_atoms_that_moved_over_0.15_angstrom": {"O6": [0.43, 0.6, 5.37], "O9": [8.66, 3.44, 8.59], "O10": [-0.66, 9.11, 1.42], "O11": [3.06, 5.56, 9.9], "O17": [0.04, -0.62, 7.82], "O20": [1.83, 9.0, 2.72], "O21": [0.87, 0.36, 2.37], "O30": [5.38, 8.16, 3.27], "O31": [0.64, 2.4, -0.08], "O32": [1.2, 6.29, 1.91], "O33": [-0.69, 9.53, 4.16], "O35": [0.14, 5.29, 10.99], "O41": [8.95, 3.31, -0.05], "O42": [-0.14, 5.2, 8.25], "O46": [5.79, 4.18, 10.63], "O50": [1.47, 8.04, 7.68], "O53": [8.06, 9.16, 4.01], "O55": [8.03, 9.37, 9.6], "O56": [3.53, 0.48, 3.11], "O58": [9.16, 6.19, -0.18], "O59": [0.41, 6.25, 4.86], "O60": [4.2, 7.73, 8.4], "O63": [9.58, 7.95, 6.31], "Y64": [1.18, 10.68, 4.04], "Y67": [0.49, 4.28, 1.27], "Y72": [11.17, 6.3, 6.61], "Y74": [9.68, 5.15, 9.69], "Y86": [10.38, 2.8, 7.26], "Y90": [10.56, 0.34, 10.22], "Y96": [4.16, 3.26, 7.43], "Y98": [1.39, 3.67, 9.96], "Y100": [8.21, 7.95, 8.0], "Y104": [-0.09, 7.67, 3.05], "Cu105": [2.6, 6.56, 8.33]}}, {"charge": "−2", "unpaired_electrons": 0, "carriers": "on or beside the defect", "lowest_of_the_charges_tried_at_fermi_levels": "above 3.14 eV", "formation_energy_in_r2scan_ev": 11.26, "correction_included_in_hse06_ev": 0.55, "bonds_of_the_added_Cu": "O at 2.01, O at 2.03, O at 2.24, O at 2.25 Å", "other_minima": [{"uncorrected_energy_over_this_in_hse06_ev": 0.07, "unpaired_electrons": 0}], "unpaired_electrons_tried_in_either_method": [0, 2], "starts": {"HSE06": 2, "r²SCAN": 12}, "largest_force_ev_per_angstrom": 0.038, "relaxed_positions_of_atoms_that_moved_over_0.15_angstrom": {"O5": [1.86, 8.75, 10.99], "O9": [8.66, 3.42, 8.59], "O17": [0.03, -0.6, 7.85], "O20": [1.82, 9.0, 2.73], "O21": [0.87, 0.37, 2.39], "O30": [5.34, 8.25, 3.22], "O31": [0.6, 2.41, -0.11], "O32": [1.18, 6.3, 1.89], "O33": [-0.7, 9.53, 4.17], "O35": [0.17, 5.29, 10.98], "O41": [8.96, 3.32, -0.06], "O42": [-0.22, 5.18, 8.24], "O46": [5.83, 4.18, 10.67], "O50": [1.43, 8.1, 7.68], "O53": [8.07, 9.17, 4.01], "O55": [8.04, 9.37, 9.61], "O56": [3.54, 0.44, 3.11], "O58": [9.18, 6.19, -0.16], "O59": [0.42, 6.25, 4.86], "O60": [4.4, 7.77, 8.29], "O63": [9.59, 7.96, 6.33], "Y64": [1.17, 10.67, 4.05], "Y67": [0.5, 4.28, 1.26], "Y72": [11.2, 6.3, 6.64], "Y74": [9.68, 5.14, 9.7], "Y86": [10.37, 2.77, 7.26], "Y89": [2.09, 6.64, -0.11], "Y90": [10.56, 0.33, 10.21], "Y96": [4.18, 3.24, 7.4], "Y98": [1.41, 3.67, 9.97], "Y100": [8.19, 7.94, 8.01], "Y104": [-0.09, 7.67, 3.04], "Cu105": [2.51, 6.57, 8.46]}}]}